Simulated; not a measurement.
{"formula": "Fe4Ir2GaSi", "space_group": "P-4m2", "property": "magnetic moments under pressure", "method": {"name": "r²SCAN, from cells of slightly less and more volume with the shape and atoms relaxed, at 0 K", "program": "dft", "known_error": "In our tests of r²SCAN on three strongly magnetic metals, the net moment's fall with pressure was within 12% of the measured one in two of them, but three times too small in YFe₂, and in 29 crystals whose d ln m/d ln V was 1 or more, another meta-GGA found no magnetic order in half, and typically differed by a factor of two in the rest."}, "notes": ["The values leave out spin–orbit coupling.", "The remaining notes are on the crystal's structure and ground state.", "r²SCAN puts the magnetic metals Cr, Fe and Co too low in energy beside many of their compounds, so one that has been made can seem unstable, most of all where that element is among its competing phases.", "r²SCAN can give a metal moments that are too large, or that the real one lacks, and can choose the wrong order."], "structure": {"cell": {"a": 4.14, "c": 5.868}, "sites": [["Fe", "1a", 0, 0, 0], ["Fe", "1c", 0.5, 0.5, 0.5], ["Fe", "2g", 0, 0.5, 0.2544], ["Ir", "2g", 0, 0.5, 0.7396], ["Ga", "1b", 0.5, 0.5, 0], ["Si", "1d", 0, 0, 0.5]], "relaxed_in": "r²SCAN", "starting_structure": "a calculated one from the Open Quantum Materials Database"}, "values": {"log_moment_slope_with_log_volume": 0.96, "hydrostatic_bulk_modulus_GPa": 205}, "ground_state": {"method": "r²SCAN", "program": "dft", "energy_above_hull_meV_per_atom": 22, "magnetic_order": "ferromagnetic"}, "notes_on_the_results": {"notes": ["With 2% less and more volume (steps of 0.02 in ln V), and the shape and atoms relaxed, in the same magnetic order, the pressure changes by +4.33 and −3.87 GPa, which is a bulk modulus of 205 GPa. Each 1% of volume changes a by 0.31% and c by 0.39%.", "The integral of the spin density's size, which is 1.53 μB per atom, changes by −1.88% when squeezed and by +1.98% when stretched, so d ln m/d ln V is 0.96. The net moment changes by −0.197 and +0.220 μB per formula unit."]}, "run_times": {"this_property": ["r²SCAN relaxation in a fixed cell, 7 runs (8 atoms, 864 k-points, spin-polarised): from 21 s to 68 s (both of those: 2 steps) on 16 vCPUs (Intel Xeon), summing to 4.2 min."]}}